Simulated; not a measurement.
{"formula": "ScNiZnIn", "space_group": "F-43m", "property": "optical response and colour of a metal", "method": {"name": "r²SCAN", "program": "dft", "known_error": "In our tests on 21 metals, its reflectance near 633 nm missed the measured one by 4 percentage points in the median, but by 19 to 28 in copper, TiN and AuAl₂, and in an earlier test by 38 in VN."}, "notes": ["The spectrum is that of independent particles, without local fields or spin–orbit coupling. The free electrons' damping isn't calculated, but taken as 0.1 eV. The transitions between bands are smeared by 0.1 eV, and their lifetimes, which would smooth peaks and dips, are left out.", "A reflectance is a flat surface's at normal incidence, and the colour is that of its mirror reflection in daylight. They and ε are means over polarisations. The film is free-standing and has that mean ε, and the sunlight is AM1.5G. The sphere is far smaller than the wavelength, and a value for a range is a mean over photon energy. The dip is the lowest clear local minimum from 390 to 750 nm, and its place is only rough.", "The lowest plasmon is taken as the first energy at which ε₁ rises through zero with an ε₂ under 2, or under 5 if that zero is sharp. The strongest peak of energy loss can lie far higher. Over 8 eV ε₁ often grazes zero, so the plasmon can be many eV wide, and another zero could have counted. Its energy hasn't been tested against measurement."], "structure": {"cell": {"a": 6.376}, "sites": [["Sc", "4a", 0, 0, 0], ["Ni", "4c", 0.25, 0.25, 0.25], ["Zn", "4d", 0.75, 0.75, 0.75], ["In", "4b", 0.5, 0.5, 0.5]], "relaxed_in": "r²SCAN", "starting_structure": "a calculated one from the Open Quantum Materials Database"}, "values": {"unscreened_plasma_energy_of_free_electrons_eV": 4.25, "lowest_plasmon_eV": 13.44, "interband_onset_eV": null, "reflectance_percent": {"450 nm": 44, "550 nm": 42, "633 nm": 49, "650 nm": 52}, "permittivity_at_633_nm": {"ε1": -1.4, "ε2": 13}, "dip_in_reflectance": {"wavelength_nm": 490, "reflectance_percent": 41}, "interband_ε2": {"0.5 eV": 19, "0.75 eV": 24, "1 eV": 34, "1.25 eV": 33, "1.5 eV": 28, "2 eV": 12, "3 eV": 16, "5 eV": 7.6}, "plasmonic_quality_−ε1/ε2_at_633_nm": 0.11, "colour_CIELAB": {"L*": 71, "a*": 5, "b*": -1, "C*": 5}, "sunlight_absorbed_by_an_opaque_piece_percent": 46, "daylight_through_a_10_nm_film_percent": 34, "absorption_of_a_small_sphere_in_water_um2_per_um3": {"400 to 700 nm": 14, "700 to 1350 nm": 4.8}, "mean_interband_ε2_from_800_to_2500_nm": 29}, "ground_state": {"method": "r²SCAN", "program": "dft", "energy_above_hull_meV_per_atom": 72, "magnetic_order": "none"}, "notes_on_the_results": {"notes": ["The mean ε₁ first rises through zero at 0.75 eV, but with an ε₂ of 28 that is too damped to count as a plasmon. The lowest zero that is sharp, or has little loss, is the plasmon at 13.44 eV.", "Up to 8 eV, the mean ε₂ of the transitions between bands has local peaks of 37 at 1.1 eV and 20 at 3.7 eV. It is already over 1 at 0.3 eV, the lowest energy that is looked at, so no onset is given. A clear window, in which it stays under 1 just above the plasmon, is looked for only where the plasmon lies under 5 eV.", "Between 0.5 and 5 eV, a small sphere of it in water absorbs with its most prominent peak at 2.03 eV, where its cross-section for each volume is 16 μm² per μm³ and ε is 0.26 + 12i. By 5 eV that cross-section has risen further, to 70. The sphere's plasmon needs ε₁ near −3.5 and a small ε₂."]}, "run_times": {"this_property": ["r²SCAN single point with independent-particle optics (4 atoms, 1,024 k-points, 59 bands, k·p interpolation between the k-points): 35 s on 4 vCPUs (AMD EPYC)."]}}